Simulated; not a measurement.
{"formula": "CsNaMoO4·2H2O", "space_group": "P2_12_12_1", "property": "spin–orbit splittings at the band edges", "method": {"name": "r²SCAN with spin–orbit coupling", "program": "dft", "known_error": "In our tests on 11 semiconductors with no atom heavier than tellurium, r²SCAN's split-off energies were typically 5% under the measured ones (in Carrier and Wei, arXiv:cond-mat/0403409), while its gaps are usually too narrow, and its spin splittings have had only one test against measurement (Sakano et al., arXiv:1205.3005)."}, "notes": ["The bands, and so the gap, were made self-consistent with spin–orbit coupling, with no atom moved.", "Coordinates of k are in the reciprocal axes of the conventional cell.", "The remaining notes are on the crystal's structure and ground state.", "In a wide-gap oxide of Ti, V, Nb, Ta, Mo or W, the gap in r²SCAN is typically 0 to 15% below the measured edge of absorption, by our tests."], "values": {"r²SCAN_gap_without_the_coupling_eV": 5.11, "r²SCAN_gap_with_the_coupling_eV": 5.11, "valence_top_at": "near k = (0.33, 0, 0)", "conduction_bottom_at": "Γ", "valence_spin_splitting_meV": 7, "conduction_spin_splitting_meV": 0, "conduction_spin_splitting_coefficient_α_eV_Å": "under 0.05"}, "structure": {"cell": {"a": 6.356, "b": 8.594, "c": 13.627}, "sites": [["Cs", "4a", 0.0659, 0.1442, 0.1406], ["Na", "4a", 0.1318, 0.2405, 0.4934], ["Mo", "4a", 0.0604, 0.089, 0.8608], ["O", "4a", 0.0395, 0.2675, 0.9246], ["O", "4a", 0.1001, 0.9396, 0.9478], ["O", "4a", 0.1209, 0.578, 0.9121], ["O", "4a", 0.1303, 0.707, 0.1288], ["O", "4a", 0.1766, 0.5569, 0.7056], ["O", "4a", 0.2262, 0.9004, 0.2782], ["H", "4a", 0.1332, 0.5848, 0.8407], ["H", "4a", 0.0909, 0.4671, 0.9228], ["H", "4a", 0.1709, 0.7801, 0.181], ["H", "4a", 0.1825, 0.6065, 0.1527]], "relaxed_in": "r²SCAN", "starting_structure": "a measured one from the Crystallography Open Database"}, "ground_state": {"method": "r²SCAN", "program": "dft", "energy_above_hull_meV_per_atom": 0, "magnetic_order": "none"}, "notes_on_the_results": {"notes": ["Without the coupling, neither edge is a threefold level that lies clear of the other bands, so no split-off energy is given.", "Spins at the valence edge: the band's two branches lie 7.3 meV apart. The edge lies 0.165 Å⁻¹ from the zone-boundary point k = (0.5, 0, 0), where time reversal makes them meet, and 9.6 meV higher than the band there. That is more than the splitting, so the edge has been moved by something else, and no linear coefficient describes it. Close to that point the band's branches part by 2αk, with α of 0.11 eV Å along [1 0 0] and next to nothing across it, which doesn't count as the edge's.", "Spins at the conduction edge: the band's two branches lie within 1 meV of each other. Near Γ they have no splitting that is linear in k, or one with a coefficient under 0.05 eV Å. The fit gives about 0.011, which is too small to be resolved here."]}, "run_times": {"this_property": ["r²SCAN+SOC single point with band energies (52 atoms, 18 k-points, with a search for the band edges over many further k-points): 5.4 min on 16 vCPUs (AMD EPYC)."]}}